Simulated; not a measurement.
{"fragment": "NH2NH", "formula": "H3N2", "covered_by": "CH2CHCH2*, 3 in the cell, or 2.7 a nm²", "face": "Mo(110)", "about": "Part of a network of reactions for the thermal atomic layer deposition of Mo on itself. The slab was cut from the crystal at rev-vdW-DF2's lattice (a = 3.149 Å), and is 6.7 Å thick, with its lowest 50% of atoms held. In rev-vdW-DF2's tests of this slab with Cl, CO and an adatom, a finer k-mesh than the energies' moved an energy of adsorption by up to 0.03 eV (1.5%), a wider cell (where the site was the same) by 0.02 eV (0.8%), and more held layers by 0.02 eV (0.9%), where the percentages are of those energies' mean size. ", "method": "Plane-wave PAW DFT in our DFT code. rev-vdW-DF2 made the structures and vibrations, from starts that learned potentials proposed, and r²SCAN+rVV10, optB88-vdW and RPBE are single points on those structures. optB88-vdW is close kin to rev-vdW-DF2, so their agreement shows little. RPBE has no dispersion, so it binds large fragments too weakly, to the slab and to each other. A star marks what is adsorbed. Energies are electronic, with no zero-point energy unless they say so. PET-MAD ran with D3 dispersion. The slab is Mo64, with its lowest 32 atoms held, in a cell of 1.12 nm² by 22.5 Å, with a dipole correction. Its k-mesh is 2×2 shifted for structures and 3×3 for energies, which are extrapolated from a Gaussian smearing of 0.2 eV. Each energy had a search for lower electronic states. rev-vdW-DF2's also tested for a magnet, and the other methods have spin only where it found one. In a bond or a structure the slab's atoms are marked (s) and the layer's (l), and z is from the slab's highest atom under the layer alone. Atoms count as bonded within 1.22 times the sum of their covalent radii plus 0.1 Å, and hollows of different stacking aren't told apart. Wavenumbers are with the slab held still, so by the reduced mass the stretch of a bond to one of its atoms is too low, by up to about half where that atom is much the lighter. The layer is held still too, so the stretch of a heavy atom's bond to one of its light atoms can be several times too low. The layer's copies are spectators, and whatever the equation names is added to them. Every structure has that same count, which stay whole on the slab but are arranged anew, and its energy is taken against the layer alone, as its own search arranged it, which needn't be the lowest way. What is added can squeeze the spectators into the rest of a small cell, which can cost more than on a wide face at this coverage. Only a metal atom that is added, bare or in a complex, may bond to spectators, and not if one of its ligands is their like. Any other bond to one counts as another species, and so as another step. Whether such a layer would form, or last at a process's temperature, isn't tested here.", "the_layer_alone_in_rev-vdW-DF2": {"copies_by_their_bonds": {"C to 1 Mo; C to 2 Mo; C to 3 Mo; H to 1 Mo (×2)": 2, "C to 1 Mo; C to 3 Mo (×2); H to 1 Mo (×2)": 1}}, "known_errors": ["Against 9 binding energies of H, O and small molecules on Ru, Rh and Ir, derived from measurements, the mean absolute error was 0.33 eV (29% of the mean size) in rev-vdW-DF2, 0.49 (43%) in r²SCAN+rVV10, 0.33 (29%) in optB88-vdW and 0.29 (25%) in RPBE. In rev-vdW-DF2, all of them were too strong. RPBE's error is mostly that of NH₃ and two alkanes, which it binds too weakly or not at all. In rev-vdW-DF2, 7 differences between them of over 0.2 eV (0.61 on average) were 25% off, and 100% had the right sign. So rev-vdW-DF2 missed our pass mark (0.2 eV and 25%, with differences under 50% off and 85% right in sign). Trends between faces are barely tested. No measured case had a halogen, a precursor or a large ligand, or was on Mo or a compound.", "That check is of clean faces. Among spectators only two values were checked, water's binding among O on Ru and CO's barrier to burning among O on Rh (with 0.44 of a layer, against the measured 0.5), and the mean absolute error was 0.18 eV (20% of the mean size) in rev-vdW-DF2, 0.33 (37%) in r²SCAN+rVV10, 0.18 (21%) in optB88-vdW and 0.27 (30%) in RPBE. These are too few for a pass.", "A lower arrangement may exist. A fragment that is no step's reactant has seldom had such a start.", "Of 161 random states and tops on covered faces, a search twice as long from another seed found one lower by over 0.1 eV for 29 (18%), by 1.12 eV at most, and only a higher one for 25. It found one for 1 of the 2 that had none.", "In 14 random cases with no spin in the narrower cells, VASP's r²SCAN+rVV10 gave the saddles' heights over their two ends within 0.008 eV of this program's on average (1.0% of their mean size), and 0.04 eV at worst."], "search": "The learned potential PET-MAD relaxed 72 starts, and then 32 changes to the lowest. Some were set aside, as it bonded to a spectator (3 starts). Another learned potential relaxed the lowest again. DFT relaxed 4 of the proposed structures.", "reaction": "2 NH3(g) → NH2NH* + 1.5 H2(g)", "its_energy_eV": {"covered": {"rev-vdW-DF2": 0.05, "r²SCAN+rVV10": 0.09, "optB88-vdW": 0.01, "RPBE": 1.13, "range": "1.12 eV, 350% of their mean size (0.08 eV without RPBE)", "signs": "too near zero to tell"}, "clean": {"rev-vdW-DF2": -0.38, "r²SCAN+rVV10": -0.35, "optB88-vdW": -0.4, "RPBE": 0.56}}, "rise_from_the_clean_face_eV": {"rev-vdW-DF2": 0.43, "r²SCAN+rVV10": 0.44, "optB88-vdW": 0.41, "RPBE": 0.57, "range": "0.16 eV, 35% of their mean size (0.03 eV without RPBE)", "signs": "agree"}, "in_rev-vdW-DF2": {"bonded": "N to 2 Mo; N to 1 Mo", "bonded_on_the_clean_face": "N to 2 Mo; N to 1 Mo", "bonds_to_the_slab_Å": {"N1–Mo(s)": [2.15, 2.21], "N3–Mo(s)": [2.28]}, "own_bonds_Å": {"N1–H2": 1.03, "N1–N3": 1.46, "N3–H4": 1.03, "N3–H5": 1.03}, "bader_charge_e": -0.54, "bader_charges_e": {"N1": -0.84, "H2": 0.33, "N3": -0.73, "H4": 0.36, "H5": 0.35}, "work_function_eV": {"the_layer_alone": 3.64, "with_it": 3.17}, "wavenumbers_cm-1": "189 209 345 365 461 554 684 865 1040 1188 1303 1530 3237 3254 3329", "to_the_nearest_spectators_Å": ["H4–H(l) 1.96", "H5–H(l) 2.15", "N1–H(l) 2.71"], "structure_Å": "N1 0.00 0.00 1.62; H2 0.60 0.15 2.44; N3 -1.26 -0.62 2.04; H4 -1.07 -1.47 2.57; H5 -1.82 0.04 2.60; Mo(s) 0.78 -1.06 -0.08; Mo(s) -0.24 1.47 -0.02; Mo(s) -2.00 -1.06 -0.07; H(l) -1.51 -3.34 2.98; H(l) -3.70 0.98 2.21; H(l) 0.21 2.60 2.34"}, "run_times": ["a search for a fragment's layers with the learned potential PET-MAD (128 atoms): 2,305 s on 16 vCPUs (AMD EPYC).", "anneals by molecular dynamics, and relaxations with a learned potential, and not DFT (88 atoms): 115 s on one shared H100.", "relaxations with a learned potential, and not DFT, 2 runs (88 to 93 atoms): 1 to 2 s each on one shared H100.", "rev-vdW-DF2 relaxation of a slab in our DFT code, 8 runs (88 to 93 atoms): 65 to 503 s each on 16 vCPUs (AMD EPYC, Intel Xeon).", "rev-vdW-DF2 single point on a slab in our DFT code, with a search for lower electronic states, 4 runs (88 to 93 atoms): 32 to 543 s each on 16 vCPUs (AMD EPYC).", "a search for a fragment's poses with the learned potential PET-MAD (69 atoms): 88 s on 16 vCPUs (AMD EPYC).", "a search for a fragment's poses among spectators with the learned potential PET-MAD (93 atoms): 264 s on 16 vCPUs (AMD EPYC).", "r²SCAN+rVV10 single point on a slab in our DFT code, with a search for lower electronic states, 2 runs (88 to 93 atoms): 117 to 205 s each on 16 vCPUs (AMD EPYC).", "optB88-vdW single point on a slab in our DFT code, with a search for lower electronic states, 2 runs (88 to 93 atoms): 44 to 87 s each on 16 vCPUs (AMD EPYC, Intel Xeon).", "RPBE single point on a slab in our DFT code, with a search for lower electronic states, 2 runs (88 to 93 atoms): 41 to 57 s each on 16 vCPUs (AMD EPYC).", "rev-vdW-DF2 force constants of an adsorbate by finite differences in our DFT code (93 atoms): 626 s on 16 vCPUs (AMD EPYC)."]}